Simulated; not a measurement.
{"formula": "HfZr3C4", "space_group": "Pm-3m", "property": "surface energy and work function", "of": {"face": "(1 0 0)", "terminations": ["Zr2C2, with HfZrC2 at 2.35 Å beneath it as cut", "HfZrC2, with Zr2C2 at 2.35 Å beneath it as cut"]}, "method": {"name": "r²SCAN on a slab", "program": "dft", "known_error": "In our r²SCAN tests, work functions were 0.2 eV too low on average and up to 0.7 (37 faces of 16 crystals), and five elements' mean surface energies within 21% of measurement; compounds' are untested."}, "notes": ["The surface stress is rough: in our test on one face of a metal, it went from 0.8 to 1.9 N/m with the mesh and the thickness.", "The cut breaks 13.6 Zr–C (2.35 Å) and 4.5 Hf–C (2.35 Å) bonds per nm², for the two new faces together.", "The slab's two sides differ, so its energy and stress are their means, and any pair of numbers is in the order of the terminations.", "The slab is bare and stoichiometric. A learned potential (PET-OMat) chose its cut and starting positions, from which r²SCAN relaxed it, with its middle held. A reconstruction may have been missed, and no other thickness was tried.", "The values leave out spin–orbit coupling."], "structure": {"cell": {"a": 4.694}, "sites": [["Hf", "1a", 0, 0, 0], ["Zr", "3c", 0, 0.5, 0.5], ["C", "1b", 0.5, 0.5, 0.5], ["C", "3d", 0.5, 0, 0]], "relaxed_in": "r²SCAN", "starting_structure": "a calculated one from the Alexandria database", "slab": {"atoms": 24, "thickness_A": 14.1, "surface_cell": {"a": 4.69, "b": 4.69, "gamma": 90.0}}}, "values": {"mean_surface_energy_J_per_m2": 1.75, "work_function_eV": [3.98, 4.1], "mean_tensile_surface_stress_averaged_over_directions_N_per_m": 2.9, "outer_atoms_move_out_from_slab_middle_A": [{"Zr": -0.09, "C": -0.03}, {"Hf": -0.12, "Zr": -0.07, "C": -0.02}]}, "ground_state": {"method": "r²SCAN", "program": "dft", "energy_above_hull_meV_per_atom": 4, "magnetic_order": "none"}, "run_times": {"this_property": ["The learned potential PET-OMat, first guess at the structure, which DFT may not use (8 atoms): 7 s on 4 vCPUs (Intel Xeon).", "The learned potential PET-OMat, screening and relaxations of candidate slabs, 3 runs (at most 112 atoms): from 28 s (1 face) to 65 s (7 faces) on 16 vCPUs (AMD EPYC), summing to 2.0 min.", "r²SCAN relaxation in a fixed cell (24 atoms, 64 k-points, cell with vacuum, 4 steps): 37 s on 4 vCPUs (Intel Xeon 6975P-C).", "r²SCAN single point, 2 runs: 23 s (8 atoms, 2,016 k-points) and 42 s (24 atoms, 144 k-points, cell with vacuum) on 4 vCPUs.", "r²SCAN relaxation in a fixed cell, 2 runs (cell with vacuum, 5 steps): 32 s (32 atoms, 48 k-points) and 67 s (40 atoms, 32 k-points) on 16 vCPUs.", "r²SCAN single point, 2 runs (cell with vacuum): 41 s (32 atoms, 108 k-points) and 54 s (40 atoms, 72 k-points) on 16 vCPUs (AMD EPYC).", "r²SCAN single point, 2 runs (8 atoms): 39 s (2,160 k-points) and 42 s (2,232 k-points) on 4 vCPUs (AMD EPYC).", "Together these used 97 vCPU-minutes.", "These runs were for 3 cuts of its faces together."]}}